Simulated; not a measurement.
{"material": "amorphous SiO₂/largely crystalline HfO₂ with an oxide layer of Ho", "family": "dipole layers between amorphous silica and largely crystalline hafnia", "design": {"dopant": "Ho", "codopant": null, "share": 50}, "added_cations_1e14_per_cm2": {"Ho": 7.26}, "method": "Learned potentials made this structure. NEP89 quenched the two films, and PET-MAD relaxed them, and then, with every mass set to 25 u, melted the middle of the stack at 5000 K, held it at 3200 K for 4.5 ps, cooled it to 1400 K in 9 ps and then to 100 K, and relaxed it. r²SCAN in our DFT code at 500 eV (PAW, Γ point, dipole correction) then relaxed it for up to 12 steps, towards 0.12 eV/Å. Atoms tagged 0 stayed where the potentials put them, and those tagged 2 moved as one body. The undoped stacks' and crystalline oxides' values were calculated beforehand in our DFT code, with the same PAW files. A threshold shift is the vacuum step of a blank, which is the same stack with a layer of HfO₂, less this stack's. The learned potential is poor for open 4f shells, so it melted Y in place of Ho, and only the DFT relaxation tells the two apart. There Ho is trivalent, with its 4f electrons held in the core, so their levels are left out of the gap.", "check_against_measurements": "This method missed its check: for six elements, differences between mean shifts were 0.32 V off, where 0.25 was allowed and predicting no change gives 0.44. That supports a large change's direction, and not its size. The other quantities are unchecked. No measured shift was compared for Ho.", "limits": "There is no silicon channel, gate metal or fixed charge, and the layer was put at the interface by hand. The potentials have no explicit long-range electrostatics. PET-MAD's energies favour large dipoles more than r²SCAN's do, so it probably exaggerates differences between layers. The slab's free faces can set its gap. The melt's height is fixed by an assumed volume for each oxide, which the added thickness mostly repeats.", "note": "This is one small glass. Its step scatters from glass to glass by 0.6 to 1.2 V, depending on the layer, so only the mean of many is a prediction. A state's shares are as our DFT code divides it among the atoms, and another division would give other shares.", "caution": "Some of these results are doubtful; see the notes after them.", "zero_of_the_shifts": "The blank only adds HfO₂ to HfO₂, which should shift nothing, yet its vacuum step lies 0.26 ± 0.05 V from that of the stack with no layer, for an unknown cause. So the zero of these shifts is unsure by about that much, and those from the blank were mostly more negative than the measured ones.", "threshold_shift_of_all_cells_V": {"mean": -0.288, "standard_error": 0.065, "cells": 128, "mean_from_the_stack_with_no_layer": -0.023}, "r2SCAN": {"vacuum_step_hafnia_less_silica_eV": -0.828, "slab_gap_eV": 3.708, "highest_filled_state_shares": {"Si": 0.02, "O": 0.95, "Hf": 0.0, "Ho": 0.04}, "lowest_empty_state_shares": {"Si": 0.03, "O": 0.56, "Hf": 0.21, "Ho": 0.2}, "threshold_shift_V": -0.698, "largest_force_left_eV_per_angstrom": 0.292, "dopants": {"Ho": {"effective_coordination_number": 5.1, "oxygen_bond_angstrom": 2.25, "share_of_its_oxygens_on_Si": 0.3, "share_of_its_oxygens_on_Hf": 0.73}}, "Si_O_Si_bridges": 43, "oxygens_on_one_Si": 10, "O_O_bonds": 0}, "structure_from_the_learned_potentials": {"cell_angstrom": [10.5, 10.5, 29.0], "elements": "Si Si O O Si O Si O Si Si O O O O O O Si O O Si O O Si O O O O O Si O O O O Si O O Si Si O O Si O Si Si O O Si Si O O O O O O Si O O O O O O O Si O O Si O Si Si O O Si O O O Hf Hf O Hf Hf O Hf Hf O O O O O O Hf O O O O O O O O O Hf Hf O O O Hf Hf O O O Hf O O O O Hf O Hf O O Hf Hf O Hf Hf Hf Hf O O O O O Hf O Hf O O O O O Hf O O O Hf O Ho Ho O Ho O Ho O O Ho O Ho O Ho Ho O O O O O", "tags": "10101111000111100010000110110000000110011110001110101001110001100001000111221222111212212211122122212112111212222121112212112121112222112121112211111111111111111111", "positions_angstrom": [[9.249, 3.358, 14.563], [3.743, 7.962, 6.07], [0.144, 9.112, 12.528], [6.683, 7.696, 7.965], [10.014, 7.624, 12.115], [1.294, 7.951, 9.338], [6.185, 10.067, 12.241], [2.704, 5.604, 9.133], [7.82, 4.75, 7.123], [2.595, 2.684, 7.399], [5.491, 1.182, 6.236], [3.858, 1.359, 10.356], [5.894, 5.513, 12.356], [6.343, 8.442, 12.402], [5.718, 10.269, 10.678], [7.615, 5.301, 8.641], [2.109, 6.927, 8.379], [10.08, 1.79, 8.235], [6.039, 6.927, 10.305], [6.416, 6.373, 8.849], [4.412, 10.348, 8.198], [3.906, 3.559, 7.718], [4.159, 0.345, 6.662], [6.767, 3.085, 11.511], [3.995, 7.29, 12.234], [9.396, 4.462, 6.959], [4.499, 3.272, 12.734], [5.324, 0.101, 13.532], [6.806, 7.455, 6.353], [1.114, 6.364, 7.247], [6.284, 1.548, 8.732], [2.072, 2.208, 8.835], [2.573, 7.153, 5.218], [4.028, 4.717, 8.839], [5.128, 5.672, 8.186], [8.932, 2.753, 13.019], [10.24, 8.47, 9.404], [6.64, 1.864, 7.167], [7.368, 5.939, 6.097], [10.156, 2.076, 15.025], [2.383, 2.041, 10.373], [0.708, 6.558, 12.174], [7.974, 2.088, 11.86], [9.496, 8.738, 6.425], [3.752, 9.564, 5.77], [1.523, 3.654, 6.726], [2.85, 3.312, 12.788], [10.143, 1.141, 9.736], [4.727, 4.209, 10.245], [0.493, 5.216, 5.03], [8.785, 7.229, 13.069], [6.892, 3.44, 6.89], [2.349, 3.412, 11.237], [9.544, 8.254, 7.986], [1.056, 6.641, 5.655], [9.449, 7.726, 10.57], [10.064, 10.063, 9.634], [0.968, 1.269, 10.787], [3.296, 7.754, 7.634], [2.926, 1.389, 6.508], [8.011, 1.134, 6.77], [7.532, 0.575, 12.333], [5.486, 4.079, 11.692], [10.473, 7.84, 5.472], [5.292, 7.533, 5.737], [9.605, 1.288, 6.741], [10.063, 10.273, 6.36], [5.082, 0.644, 9.477], [0.107, 3.94, 6.022], [7.954, 8.522, 5.883], [10.096, 2.412, 5.633], [5.538, 7.083, 11.848], [0.794, 5.563, 20.348], [5.946, 7.037, 18.262], [1.965, 3.941, 22.153], [8.685, 0.44, 23.535], [7.172, 4.771, 16.792], [4.684, 7.446, 21.96], [3.438, 0.442, 23.545], [6.099, 2.192, 22.434], [6.652, 8.375, 15.84], [0.252, 5.661, 16.537], [1.806, 4.281, 19.114], [9.936, 3.944, 21.949], [2.3, 0.35, 18.15], [9.935, 0.443, 21.953], [4.734, 2.195, 23.911], [0.49, 7.323, 15.405], [4.684, 0.446, 21.957], [0.852, 5.692, 22.435], [0.757, 2.672, 20.123], [8.022, 1.13, 16.925], [10.408, 4.291, 18.198], [9.933, 7.443, 21.95], [1.964, 7.444, 22.155], [5.638, 0.649, 17.841], [9.982, 2.195, 23.909], [7.542, 9.193, 23.959], [7.542, 5.688, 23.964], [7.108, 1.94, 18.596], [6.099, 9.192, 22.437], [2.586, 4.548, 13.798], [8.662, 6.08, 16.65], [2.292, 2.192, 23.97], [10.381, 7.403, 19.768], [9.748, 0.491, 16.166], [2.09, 4.687, 17.101], [2.293, 9.193, 23.969], [0.886, 9.058, 20.332], [3.437, 7.442, 23.547], [7.214, 0.442, 22.143], [4.684, 3.95, 21.959], [1.964, 0.442, 22.157], [8.799, 8.567, 19.346], [0.851, 2.192, 22.438], [3.326, 2.887, 19.22], [7.341, 7.378, 19.726], [5.911, 8.715, 20.292], [9.983, 9.188, 23.909], [8.688, 7.438, 23.536], [9.389, 3.896, 19.855], [7.541, 2.19, 23.958], [3.83, 1.475, 17.844], [4.431, 7.327, 19.765], [0.85, 9.191, 22.438], [4.874, 7.642, 16.52], [7.214, 3.942, 22.144], [8.828, 1.844, 19.602], [10.43, 9.941, 17.641], [3.473, 5.487, 19.583], [7.211, 7.44, 22.151], [3.437, 3.942, 23.546], [9.983, 5.689, 23.906], [8.687, 3.939, 23.534], [5.929, 5.771, 20.366], [7.749, 3.9, 18.557], [4.734, 5.693, 23.921], [8.728, 9.974, 14.884], [2.291, 5.693, 23.966], [4.974, 4.019, 19.758], [0.734, 7.091, 18.012], [8.75, 5.936, 19.96], [4.736, 9.195, 23.915], [6.097, 5.69, 22.442], [5.47, 3.52, 17.787], [3.333, 0.505, 14.576], [3.746, 4.506, 15.76], [4.17, 9.559, 15.974], [0.238, 0.586, 13.164], [8.972, 1.841, 10.604], [6.442, 10.442, 15.728], [2.23, 1.865, 13.23], [7.828, 3.564, 15.357], [2.282, 6.78, 13.474], [10.179, 4.629, 14.845], [0.24, 0.494, 19.569], [1.23, 10.352, 15.072], [8.722, 7.744, 15.035], [1.776, 8.839, 16.95], [3.319, 6.825, 15.525], [3.565, 8.057, 18.159], [3.71, 2.137, 15.957], [5.995, 2.341, 20.265], [5.606, 5.657, 15.976]]}, "structure_after_r2SCAN": {"cell_angstrom": [10.5, 10.5, 29.0], "elements": "Si Si O O Si O Si O Si Si O O O O O O Si O O Si O O Si O O O O O Si O O O O Si O O Si Si O O Si O Si Si O O Si Si O O O O O O Si O O O O O O O Si O O Si O Si Si O O Si O O O Hf Hf O Hf Hf O Hf Hf O O O O O O Hf O O O O O O O O O Hf Hf O O O Hf Hf O O O Hf O O O O Hf O Hf O O Hf Hf O Hf Hf Hf Hf O O O O O Hf O Hf O O O O O Hf O O O Hf O Ho Ho O Ho O Ho O O Ho O Ho O Ho Ho O O O O O", "tags": "10101111000111100010000110110000000110011110001110101001110001100001000111221222111212212211122122212112111212222121112212112121112222112121112211111111111111111111", "positions_angstrom": [[9.365, 2.851, 14.457], [3.743, 7.962, 6.07], [0.317, 8.766, 12.344], [6.683, 7.696, 7.965], [10.242, 7.254, 12.002], [1.326, 8.004, 9.3], [6.415, 9.876, 12.13], [2.706, 5.606, 9.136], [7.82, 4.75, 7.123], [2.595, 2.684, 7.399], [5.491, 1.182, 6.236], [3.909, 1.273, 10.335], [6.094, 5.329, 12.249], [6.615, 8.262, 12.294], [5.794, 10.164, 10.633], [7.615, 5.301, 8.641], [2.109, 6.927, 8.379], [10.08, 1.79, 8.235], [5.984, 6.881, 10.292], [6.416, 6.373, 8.849], [4.412, 10.348, 8.198], [3.906, 3.559, 7.718], [4.159, 0.345, 6.662], [6.787, 2.872, 11.3], [4.215, 7.128, 12.474], [9.396, 4.462, 6.959], [4.671, 3.092, 12.676], [5.631, -0.194, 13.501], [6.806, 7.455, 6.353], [1.114, 6.364, 7.247], [6.284, 1.548, 8.732], [2.072, 2.208, 8.835], [2.573, 7.153, 5.218], [4.028, 4.717, 8.839], [5.128, 5.672, 8.186], [8.862, 2.739, 12.907], [10.24, 8.398, 9.414], [6.64, 1.864, 7.167], [7.368, 5.939, 6.097], [10.197, 1.434, 14.594], [2.435, 1.939, 10.349], [1.0, 6.262, 12.035], [8.04, 1.977, 11.759], [9.496, 8.738, 6.425], [3.752, 9.564, 5.77], [1.523, 3.654, 6.726], [3.038, 2.956, 12.804], [10.178, 1.056, 9.696], [4.708, 4.154, 10.23], [0.493, 5.216, 5.03], [9.074, 6.76, 12.988], [6.892, 3.44, 6.89], [2.391, 3.224, 11.328], [9.544, 8.254, 7.986], [1.056, 6.641, 5.655], [9.564, 7.439, 10.494], [9.962, 9.978, 9.713], [1.052, 1.089, 10.71], [3.296, 7.754, 7.634], [2.926, 1.389, 6.508], [8.011, 1.134, 6.77], [7.717, 0.416, 12.198], [5.587, 3.927, 11.595], [10.473, 7.84, 5.472], [5.292, 7.533, 5.737], [9.605, 1.288, 6.741], [10.063, 10.273, 6.36], [5.138, 0.588, 9.47], [0.107, 3.94, 6.022], [7.954, 8.522, 5.883], [10.096, 2.412, 5.633], [5.692, 6.922, 11.887], [1.196, 4.663, 20.12], [6.427, 6.156, 18.0], [2.439, 3.06, 21.93], [9.158, -0.442, 23.312], [7.383, 4.299, 16.782], [5.157, 6.564, 21.737], [3.912, -0.439, 23.322], [6.573, 1.31, 22.212], [6.982, 7.831, 15.691], [0.592, 4.946, 16.43], [2.256, 3.397, 18.89], [10.409, 3.063, 21.726], [2.615, -0.542, 18.067], [10.408, -0.439, 21.73], [5.208, 1.314, 23.688], [0.831, 6.659, 15.267], [5.158, -0.436, 21.734], [1.325, 4.811, 22.212], [1.222, 1.808, 19.877], [8.502, 0.52, 16.68], [10.811, 3.459, 17.974], [10.407, 6.562, 21.727], [2.438, 6.562, 21.932], [6.143, -0.007, 17.587], [10.456, 1.313, 23.686], [8.016, 8.312, 23.736], [8.015, 4.806, 23.741], [7.675, 1.138, 18.422], [6.573, 8.311, 22.214], [2.75, 4.072, 13.932], [9.044, 5.49, 16.673], [2.765, 1.311, 23.747], [10.829, 6.561, 19.604], [10.201, -0.202, 15.883], [2.477, 4.014, 16.946], [2.766, 8.311, 23.746], [1.343, 8.2, 20.123], [3.91, 6.561, 23.324], [7.687, -0.44, 21.92], [5.158, 3.068, 21.736], [2.438, -0.439, 21.934], [9.267, 7.751, 19.182], [1.325, 1.31, 22.216], [3.8, 2.005, 18.871], [7.804, 6.548, 19.488], [6.373, 7.841, 20.069], [10.457, 8.307, 23.686], [9.162, 6.557, 23.313], [9.839, 3.101, 19.66], [8.014, 1.308, 23.735], [4.197, 0.454, 17.591], [4.874, 6.429, 19.613], [1.324, 8.31, 22.215], [5.256, 7.047, 16.384], [7.688, 3.061, 21.922], [9.316, 1.007, 19.451], [10.786, 9.191, 17.361], [3.869, 4.623, 19.476], [7.684, 6.558, 21.928], [3.91, 3.06, 23.323], [10.456, 4.808, 23.683], [9.161, 3.058, 23.311], [6.38, 4.92, 20.132], [8.088, 3.105, 18.42], [5.207, 4.811, 23.698], [9.036, 9.27, 14.765], [2.764, 4.811, 23.743], [5.407, 3.167, 19.512], [1.203, 6.342, 17.855], [9.19, 5.105, 19.777], [5.209, 8.313, 23.692], [6.57, 4.808, 22.219], [5.713, 3.218, 17.49], [3.631, -0.06, 14.425], [4.18, 3.821, 15.735], [4.451, 9.134, 15.997], [0.584, 0.203, 12.92], [9.066, 1.834, 10.53], [6.899, 9.904, 15.519], [2.576, 1.422, 13.114], [8.043, 3.032, 15.388], [2.453, 6.258, 13.528], [10.418, 4.012, 14.769], [0.676, -0.38, 19.342], [1.525, 9.864, 14.79], [9.044, 7.099, 14.991], [2.199, 8.019, 16.825], [3.577, 6.433, 15.525], [4.05, 7.33, 18.077], [3.992, 1.473, 15.869], [6.424, 1.504, 20.01], [5.936, 5.157, 15.664]]}, "notes_on_the_results": {"known_limit": "Where our DFT code holds a lanthanide's 4f shell in the core, it uses pslibrary's PAW files with an added f projector. That projector was set by agreement with VASP, so a repeat in VASP isn't wholly independent. "}, "run_times": ["melt and quench of 2 cells with the learned potential PET-MAD, 64 runs (164 atoms): 2,412 to 5,199 s each on 4 vCPUs (AMD EPYC, Intel Xeon).", "r²SCAN relaxation in our DFT code, 128 runs (164 atoms): 117 to 1,041 s each on 16 vCPUs (AMD EPYC, Intel Xeon).", "HSE06 single point in our DFT code, 4 runs (164 atoms): 493 to 879 s each on 16 vCPUs (AMD EPYC, Intel Xeon)."]}